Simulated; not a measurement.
{"formula": "Ta2GaC", "space_group": "R3m", "property": "plasma frequency and Fermi velocity", "method": {"name": "r²SCAN", "program": "The DFT code and BoltzTraP2 26.3.1", "known_error": "In our tests on 28 metals, its plasma frequencies missed the measured ones by 13% in the median and were mostly too high, most of all in the magnets Fe and FeSn, at 1.7 and 2.6 times the measured."}, "notes": ["BoltzTraP2 interpolated the bands from 438 irreducible k-points. The sums over the Fermi surface are at 300 K, without spin–orbit coupling. The plasma frequency is Drude's, unscreened. All electrons are taken to have one mean free path λ, which isn't calculated. Correlations that make electrons heavier are left out."], "values": {"plasma_frequency_eV": 5.14, "rms_fermi_velocity_1e5_m_per_s": 6.56, "resistivity_times_mean_free_path_1e-16_ohm_m2": 13.1, "lowest_plasma_frequency_eV": 2.57, "highest_plasma_frequency_eV": 6.03, "resistivity_times_mean_free_path_along_best_axis_1e-16_ohm_m2": 9.66, "resistivity_times_mean_free_path_along_worst_axis_1e-16_ohm_m2": 45.2}, "structure": {"cell": {"a": 3.087, "c": 20.558}, "sites": [["Ta", "3a", 0, 0, 0], ["Ta", "3a", 0, 0, 0.2117], ["Ga", "3a", 0, 0, 0.4382], ["C", "3a", 0, 0, 0.6061]], "relaxed_in": "r²SCAN", "starting_structure": "a calculated one from the Alexandria database"}, "ground_state": {"method": "r²SCAN", "program": "dft", "energy_above_hull_meV_per_atom": 0, "magnetic_order": "none"}, "notes_on_the_results": {"notes": ["The plasma frequency is 6.03 eV in the ab plane and 2.57 along c, with a root mean square of 5.14.", "The resistivity times λ is 9.66 × 10⁻¹⁶ Ω m² in the ab plane and 45.2 along c, with a harmonic mean of 13.1."]}, "run_times": {"this_property": ["r²SCAN single point with band energies, 3 runs (4 atoms, 800 k-points): from 11 s (bands at 144 k-points) to 18 s (bands at 438 k-points) on 4 vCPUs (AMD EPYC), summing to 45 s.", "BoltzTraP2, band interpolation and Boltzmann transport, 2 runs (4 atoms, 3 bands): 9 s (438 irreducible k-points) and 11 s (144 irreducible k-points) on 4 vCPUs (Intel Xeon).", "Together these used 4.3 vCPU-minutes."]}}